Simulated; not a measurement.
{"formula": "SrYAuSe2S", "space_group": "Cmcm", "property": "elastic stiffness", "method": {"name": "r²SCAN, from the stresses under small strains with the atoms relaxed, at 0 K", "program": "dft", "known_error": "In our tests of r²SCAN on semiconductors and insulators without moments, the bulk modulus was typically 6% from the measured one (167 crystals), and the shear modulus 4%, mostly too high (57)."}, "notes": ["The values leave out spin–orbit coupling.", "The remaining notes are on the crystal's structure and ground state.", "The gap in r²SCAN is typically 20 to 30% too narrow, by our tests."], "caution": "Some of these results are doubtful; see the notes after them.", "values": {"bulk_modulus_GPa": null, "shear_modulus_GPa": null, "young_modulus_GPa": null, "poisson_ratio": null, "elastically_stable": null, "elastic_constants_GPa": null, "density_g_per_cm3": 6.4}, "structure": {"cell": {"a": 4.121, "b": 13.642, "c": 10.404}, "sites": [["Sr", "4c", 0, 0.2554, 0.25], ["Y", "4a", 0, 0, 0], ["Au", "4c", 0, 0.5279, 0.25], ["Se", "8f", 0, 0.3551, 0.5541], ["S", "4c", 0, 0.9169, 0.25]], "relaxed_in": "r²SCAN", "starting_structure": "a calculated one from the Open Quantum Materials Database"}, "ground_state": {"method": "r²SCAN", "program": "dft", "energy_above_hull_meV_per_atom": 73, "magnetic_order": "none"}, "notes_on_the_results": {"notes": ["A strain of about 1% moves atoms by up to 0.28 Å, too far for the stresses to be taken as linear in it, so there are no reliable elastic constants. The crystal is very soft along that motion, or unstable. Atoms of the site Au move furthest, one of them roughly along a, under the strain ε₃ = +1%, ε₆ = −1.5% (x along a and y in the plane of a and b).", "A linear fit to the stresses all the same gives, in GPa, C₁₁ = 114, C₁₂ = 35.8, C₁₃ = 25.4, C₂₂ = 86.4, C₂₃ = 36.1, C₃₃ = 98.1, C₄₄ = 17.4, C₅₅ = 26.2, C₆₆ = 17.0 (atoms relaxed under strains of about 1%, x along a and y in the plane of a and b). Hill's mean of those gives a bulk modulus of 54.6 GPa and a shear modulus of 24.3 GPa. These numbers may be far off, and don't count as results."]}, "run_times": {"this_property": ["r²SCAN relaxation in a fixed cell for the elastic constants, 6 runs (12 atoms, 80 k-points): from 12 s (5 steps) to 37 s (7 steps) on 16 vCPUs, summing to 2.2 min."]}}